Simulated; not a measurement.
{"formula": "NaMnAs", "space_group": "P4/nmm", "property": "magnetic ground state among collinear orders", "method": {"name": "r²SCAN", "program": "dft", "known_error": "On insulators without a U in our tests, it told rightly whether a magnet has a net moment or is an antiferromagnet in 124 of 135, missed measured ordered moments by 0.4 μB on average, and gave an order to 9 of 22 that really have none. Its competing phases and elements may have used one too. Put on one zero, their energies agreed within 0.13 meV per atom in nine of ten, but about one magnetic run in fifty ended in another state."}, "notes": ["The moments are spins alone, and a site's is that within a sphere whose radius is about 0.4 of its atom's shortest bond."], "caution": "Some of these results are doubtful; see the notes after them.", "values": {"magnetic_order": "antiferromagnetic", "kind_of_order_is_decided_in_this_method": true, "net_moment_μB_per_formula_unit": 0.0, "site_moments_μB": {"Mn": [3.96, -3.96]}, "list_of_orders": [{"order": "the ground state's order (spins opposed in all of the Mn–Mn pairs at 3.01 Å, none at 4.26 Å and none at 7.10 Å)", "energy_meV_per_magnetic_atom": -433}, {"order": "spins opposed in all of the Mn–Mn pairs at 3.01 Å, none at 4.26 Å and all at 7.10 Å", "energy_meV_per_magnetic_atom": -432}, {"order": "spins opposed in half of the Mn–Mn pairs at 3.01 Å, all at 4.26 Å and all at 7.10 Å", "energy_meV_per_magnetic_atom": -319}, {"order": "spins opposed in half of the Mn–Mn pairs at 3.01 Å, all at 4.26 Å and none at 7.10 Å", "energy_meV_per_magnetic_atom": -318}, {"order": "parallel spins", "energy_meV_per_magnetic_atom": 0}]}, "structure": {"origin_choice": 2, "cell": {"a": 4.178, "c": 7.042}, "sites": [["Na", "2c", 0.25, 0.25, 0.3561], ["Mn", "2a", 0.75, 0.25, 0], ["As", "2c", 0.25, 0.25, 0.7877]], "relaxed_in": "r²SCAN", "starting_structure": "a measured one from the Crystallography Open Database"}, "measured": ["The measured magnetic order is antiferromagnetic, k = (0, 0, 0), by neutron diffraction, on a powder (quoted by Volný et al., arXiv:2109.03348, 2021).", "The measured ordered moment of its Mn atoms is 4.01 μB, at 14 K, by neutron diffraction (quoted by Beleanu et al., arXiv:1307.6404, 2013).", "A real order can be non-collinear, or repeat over a longer distance than any of the few arrangements that are calculated.", "An ordered moment that is measured by neutrons includes the orbital part, and in an antiferromagnet is lowered by zero-point fluctuations of the spins, while a calculated one is the spin within a sphere."], "ground_state": {"method": "r²SCAN", "program": "dft", "energy_above_hull_meV_per_atom": 0}, "notes_on_the_results": {"notes": ["By their coarse meshes of k-points, the list's energies can be several meV off.", "Spins are opposed in all of the Mn–Mn pairs at 2.95 Å and in none at 4.18 Å. The spins form alternating (100) layers, 2.1 Å apart.", "This is the lowest state found from eight collinear starts. The list's distances and energies, per Mn, are from rougher runs with fewer k-points, on the structure relaxed from parallel spins. With the two compared states relaxed and with the full k-points, this state lies 461 meV per Mn below parallel spins. The list leaves out further states, from −267 up. In the list, the state at 0 is a metal.", "Without a U, the gap in r²SCAN of a compound with moments on an open d shell can be several times too narrow."]}}